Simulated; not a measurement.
{"material": "amorphous SiO₂/largely crystalline HfO₂ with an oxide layer of Ce, at 3.6×10¹⁴ cations/cm²", "family": "thinner and thicker dipole layers between amorphous silica and largely crystalline hafnia", "design": {"dopant": "Ce", "codopant": null, "share": 50, "cations": 4}, "added_cations_1e14_per_cm2": {"Ce": 3.63}, "method": "Learned potentials made this structure. NEP89 quenched the two films, and PET-MAD relaxed them, and then, with every mass set to 25 u, melted the middle of the stack at 5000 K, held it at 3200 K for 4.5 ps, cooled it to 1400 K in 9 ps and then to 100 K, and relaxed it. r²SCAN at 500 eV (PAW, Γ point, dipole correction) then relaxed it for up to 12 steps, towards 0.12 eV/Å. Atoms tagged 0 stayed where the potentials put them, and those tagged 2 moved as one body. The undoped stacks' and crystalline oxides' values were calculated beforehand in the DFT code, with the same PAW files. A threshold shift is the vacuum step of a blank, which is the same stack with a layer of HfO₂, less this stack's. The blank's layer has as many cations as this one. What HSE06 adds to the blank is taken from a blank with eight. No cell was tested for whether bonds still join the silica to the hafnia.", "check_against_measurements": "At this dose the method failed its check. With La, Al and Y, mean shifts from the blank were 0.165 V off, where predicting no shift gives 0.166, though the three came out in the measured order. From the stack with no layer, which wasn't the check's zero, they were 0.05 V off. The measured values were interpolated or scaled from other doses, and the other elements and quantities are unchecked at this one. No measured shift was compared for Ce.", "limits": "There is no silicon channel, gate metal or fixed charge, and the layer was put at the interface by hand. The potentials have no explicit long-range electrostatics. PET-MAD's energies favour large dipoles more than r²SCAN's do, so it probably exaggerates differences between layers. The slab's free faces can set its gap. The melt's height is fixed by an assumed volume for each oxide, which the added thickness mostly repeats.", "note": "This is one small glass. Its step scatters from glass to glass by 0.6 to 1.2 V, depending on the layer, so only the mean of many is a prediction. A state's shares are as the DFT code divides it among the atoms, and another division would give other shares.", "zero_of_the_shifts": "The blank only adds HfO₂ to HfO₂, which should shift nothing, yet its vacuum step lies 0.21 ± 0.05 V from that of the stack with no layer, for an unknown cause. So the zero of these shifts is unsure by about that much, and those from the blank were mostly more negative than the measured ones.", "threshold_shift_of_all_cells_V": {"mean": -0.343, "standard_error": 0.061, "cells": 125, "mean_from_the_stack_with_no_layer": -0.133}, "r2SCAN": {"vacuum_step_hafnia_less_silica_eV": -1.58, "slab_gap_eV": 1.464, "highest_filled_state_shares": {"O": 0.96, "Si": 0.02, "Hf": 0.01, "Ce": 0.01}, "lowest_empty_state_shares": {"O": 0.03, "Si": 0.0, "Hf": 0.0, "Ce": 0.97}, "threshold_shift_V": -0.302, "largest_force_left_eV_per_angstrom": 0.628, "dopants": {"Ce": {"effective_coordination_number": 4.14, "oxygen_bond_angstrom": 2.191, "share_of_its_oxygens_on_Si": 0.5, "share_of_its_oxygens_on_Hf": 0.5}}, "Si_O_Si_bridges": 40, "oxygens_on_one_Si": 16, "O_O_bonds": 0}, "structure_from_the_learned_potentials": {"cell_angstrom": [10.5, 10.5, 28.0], "elements": "O O Si O O O O Si O O O Si O O O Si O Si Si O O O O O O O Si O Si Si O O O Si O O Si O Si O Si O O O O Si O O Si O Si O O O O Si O O Si O O Si Si O O Si Si O Si Si O O O Hf O Hf O Hf Hf Hf Hf Hf O O O O O Hf O O O O O O O Hf O Hf O Hf O Hf O O Hf O Hf O Hf O O O Hf O O O O Hf O O O O O Hf O Hf Hf O O O Hf O Hf O O O O Hf O Hf O O O O O Ce Ce Ce O O O O O O Ce O", "tags": "011101100111100111110100110110010101000001100110000011000111101100001101111222121222221211121211222122211122121111222122121211211211111122222121111111111111", "positions_angstrom": [[8.967, 6.445, 8.251], [7.626, 1.345, 12.658], [2.532, 2.828, 11.738], [5.002, 6.701, 9.831], [9.405, 0.626, 8.138], [9.532, 5.56, 13.082], [9.241, 4.975, 10.417], [9.169, 3.607, 6.382], [5.308, 5.463, 5.424], [3.893, 3.106, 15.211], [7.385, 8.712, 14.763], [6.96, 7.239, 15.311], [2.119, 9.858, 17.053], [7.286, 8.563, 8.015], [1.901, 3.538, 7.664], [9.179, 1.525, 12.192], [7.298, 0.576, 9.717], [2.073, 4.337, 9.057], [8.871, 0.102, 9.555], [2.968, 9.759, 9.989], [4.008, 9.13, 7.504], [3.653, 4.695, 9.168], [6.119, 5.39, 7.856], [0.86, 5.498, 8.925], [5.681, 9.12, 10.032], [3.752, 8.646, 15.311], [3.455, 10.267, 8.5], [7.295, 4.282, 12.258], [3.461, 10.438, 11.435], [6.698, 5.622, 6.305], [3.082, 10.198, 5.342], [9.593, 0.769, 10.822], [2.336, 0.606, 7.676], [7.554, 8.236, 18.096], [7.866, 4.524, 5.957], [1.55, 3.321, 12.937], [9.377, 0.523, 6.511], [7.292, 7.122, 5.949], [1.704, 3.716, 6.062], [3.676, 7.601, 5.209], [1.979, 0.696, 6.081], [3.478, 9.37, 12.626], [5.707, 7.588, 12.178], [3.804, 6.419, 7.388], [4.608, 0.813, 9.022], [9.717, 5.969, 14.675], [5.019, 0.632, 11.435], [8.884, 2.026, 6.058], [8.414, 7.812, 8.926], [9.402, 3.874, 7.968], [4.685, 5.792, 8.58], [0.396, 0.261, 5.933], [1.872, 3.416, 10.362], [2.494, 1.216, 11.645], [2.661, 4.949, 5.499], [9.754, 5.168, 8.873], [0.123, 4.007, 5.7], [9.578, 3.065, 12.106], [0.405, 0.772, 14.722], [3.993, 3.379, 12.26], [7.559, 7.31, 10.234], [7.172, 8.71, 6.381], [8.886, 4.535, 11.961], [9.9, 0.706, 13.417], [8.358, 9.813, 6.012], [4.127, 9.036, 5.888], [3.829, 6.07, 5.806], [2.122, 2.226, 5.505], [6.024, 7.661, 10.63], [5.755, 0.213, 10.037], [5.762, 9.239, 5.715], [9.325, 9.019, 9.493], [8.255, 1.11, 16.702], [7.214, 2.926, 17.15], [1.947, 0.598, 14.351], [3.834, 9.408, 21.257], [0.332, 5.526, 22.737], [2.081, 1.571, 22.36], [3.67, 8.531, 17.36], [7.329, 4.164, 21.267], [5.748, 5.716, 18.666], [2.082, 6.823, 22.365], [9.072, 5.574, 20.785], [7.334, 7.971, 22.791], [9.069, 0.323, 20.773], [0.331, 7.969, 22.787], [3.747, 9.642, 19.151], [0.331, 4.16, 21.262], [5.129, 9.935, 17.026], [5.554, 0.782, 14.25], [5.413, 1.888, 17.054], [5.584, 8.293, 20.976], [5.659, 4.458, 17.146], [2.08, 5.573, 20.781], [7.532, 6.898, 19.036], [4.266, 7.708, 13.556], [7.329, 2.718, 22.789], [7.331, 9.41, 21.257], [9.078, 3.047, 20.973], [0.472, 3.306, 16.938], [9.08, 8.293, 20.973], [0.33, 9.408, 21.258], [7.326, 0.276, 22.731], [6.575, 7.532, 16.956], [9.097, 5.399, 18.69], [2.269, 4.566, 17.009], [9.077, 1.573, 22.359], [5.58, 3.047, 20.975], [0.238, 8.376, 16.699], [5.583, 5.575, 20.783], [3.772, 1.727, 18.96], [4.122, 6.898, 18.503], [1.929, 0.62, 18.621], [2.972, 6.253, 13.514], [3.833, 0.274, 22.73], [2.083, 3.044, 20.97], [0.332, 2.717, 22.782], [9.024, 0.445, 18.534], [5.578, 0.324, 20.771], [3.832, 7.968, 22.787], [7.29, 1.609, 18.863], [2.082, 8.294, 20.973], [7.068, 9.482, 19.062], [5.583, 6.822, 22.369], [8.82, 9.034, 17.47], [3.891, 3.181, 17.396], [5.579, 1.569, 22.36], [7.137, 2.8, 15.073], [3.876, 4.47, 19.107], [0.323, 0.276, 22.73], [5.438, 0.574, 18.663], [9.031, 3.896, 17.313], [2.247, 5.776, 18.623], [0.304, 9.775, 19.096], [0.486, 4.587, 19.054], [0.136, 2.216, 15.38], [7.328, 5.527, 22.747], [9.08, 6.824, 22.369], [3.828, 2.716, 22.789], [3.832, 4.16, 21.264], [2.078, 0.321, 20.777], [1.891, 7.372, 17.48], [3.831, 5.526, 22.739], [7.284, 4.35, 19.139], [5.608, 6.664, 14.714], [7.712, 0.318, 14.787], [5.953, 2.94, 13.292], [2.415, 4.494, 14.367], [8.187, 6.155, 15.291], [10.465, 7.389, 15.003], [10.28, 10.11, 15.65], [0.072, 1.743, 18.374], [2.213, 2.019, 17.076], [9.902, 6.798, 17.696], [3.784, 0.488, 15.288], [0.19, 4.844, 15.371]]}, "structure_after_r2SCAN": {"cell_angstrom": [10.5, 10.5, 28.0], "elements": "O O Si O O O O Si O O O Si O O O Si O Si Si O O O O O O O Si O Si Si O O O Si O O Si O Si O Si O O O O Si O O Si O Si O O O O Si O O Si O O Si Si O O Si Si O Si Si O O O Hf O Hf O Hf Hf Hf Hf Hf O O O O O Hf O O O O O O O Hf O Hf O Hf O Hf O O Hf O Hf O Hf O O O Hf O O O O Hf O O O O O Hf O Hf Hf O O O Hf O Hf O O O O Hf O Hf O O O O O Ce Ce Ce O O O O O O Ce O", "tags": "011101100111100111110100110110010101000001100110000011000111101100001101111222121222221211121211222122211122121111222122121211211211111122222121111111111111", "positions_angstrom": [[8.967, 6.445, 8.251], [7.504, 1.246, 12.557], [2.46, 2.826, 11.706], [4.993, 6.723, 9.813], [9.405, 0.626, 8.138], [9.282, 5.528, 13.054], [9.246, 4.911, 10.407], [9.169, 3.607, 6.382], [5.308, 5.463, 5.424], [3.532, 2.925, 15.068], [7.006, 8.411, 14.574], [6.6, 6.955, 15.166], [1.852, 9.552, 16.867], [7.286, 8.563, 8.015], [1.901, 3.538, 7.664], [9.069, 1.464, 12.163], [7.283, 0.585, 9.68], [2.064, 4.342, 9.05], [8.853, 0.105, 9.534], [2.968, 9.748, 9.984], [4.008, 9.13, 7.504], [3.644, 4.702, 9.177], [6.119, 5.39, 7.856], [0.86, 5.498, 8.925], [5.696, 9.129, 10.053], [3.621, 8.442, 15.1], [3.455, 10.267, 8.5], [7.175, 4.194, 12.057], [3.436, 10.45, 11.413], [6.698, 5.622, 6.305], [3.082, 10.198, 5.342], [9.57, 0.825, 10.769], [2.336, 0.606, 7.676], [7.199, 7.959, 17.849], [7.866, 4.524, 5.957], [1.472, 3.274, 12.912], [9.377, 0.523, 6.511], [7.292, 7.122, 5.949], [1.704, 3.716, 6.062], [3.676, 7.601, 5.209], [1.979, 0.696, 6.081], [3.461, 9.411, 12.635], [5.681, 7.564, 12.15], [3.804, 6.419, 7.388], [4.608, 0.813, 9.022], [9.431, 5.826, 14.659], [4.988, 0.652, 11.414], [8.884, 2.026, 6.058], [8.414, 7.812, 8.926], [9.402, 3.874, 7.968], [4.685, 5.792, 8.58], [0.396, 0.261, 5.933], [1.817, 3.4, 10.33], [2.461, 1.21, 11.642], [2.661, 4.949, 5.499], [9.754, 5.168, 8.873], [0.123, 4.007, 5.7], [9.467, 3.008, 12.206], [0.14, 0.564, 14.652], [3.916, 3.401, 12.169], [7.562, 7.296, 10.234], [7.172, 8.71, 6.381], [8.773, 4.464, 11.908], [9.694, 0.458, 13.308], [8.358, 9.813, 6.012], [4.127, 9.036, 5.888], [3.829, 6.07, 5.806], [2.122, 2.226, 5.505], [6.031, 7.657, 10.61], [5.754, 0.219, 10.03], [5.762, 9.239, 5.715], [9.308, 9.023, 9.514], [7.878, 0.87, 16.49], [6.872, 2.758, 16.997], [1.671, 0.377, 14.276], [3.485, 9.084, 21.016], [-0.016, 5.203, 22.495], [1.732, 1.248, 22.119], [3.468, 8.26, 17.15], [6.981, 3.84, 21.026], [5.358, 5.457, 18.468], [1.734, 6.5, 22.124], [8.723, 5.25, 20.544], [6.985, 7.648, 22.55], [8.721, -0.001, 20.532], [-0.017, 7.646, 22.546], [3.451, 9.363, 18.918], [-0.017, 3.837, 21.021], [4.835, 9.755, 16.805], [5.48, 0.643, 14.145], [5.108, 1.7, 16.89], [5.236, 7.97, 20.735], [5.285, 4.252, 16.939], [1.732, 5.249, 20.54], [7.266, 6.598, 18.716], [4.1, 7.563, 13.366], [6.98, 2.395, 22.548], [6.982, 9.086, 21.016], [8.73, 2.724, 20.732], [0.153, 3.065, 16.791], [8.732, 7.97, 20.732], [-0.018, 9.085, 21.017], [6.977, -0.047, 22.49], [6.102, 7.326, 16.774], [8.833, 5.166, 18.484], [1.923, 4.322, 16.836], [8.729, 1.249, 22.118], [5.231, 2.723, 20.734], [0.097, 8.25, 16.729], [5.234, 5.252, 20.542], [3.437, 1.446, 18.759], [3.742, 6.655, 18.365], [1.62, 0.351, 18.404], [2.717, 6.207, 13.214], [3.484, -0.05, 22.489], [1.734, 2.72, 20.729], [-0.017, 2.393, 22.541], [8.69, 0.175, 18.288], [5.23, 0.0, 20.53], [3.483, 7.644, 22.546], [6.996, 1.331, 18.678], [1.733, 7.97, 20.732], [6.717, 9.183, 18.819], [5.234, 6.499, 22.128], [8.487, 8.662, 17.226], [3.532, 2.934, 17.235], [5.231, 1.246, 22.119], [6.868, 2.847, 14.954], [3.508, 4.211, 18.897], [-0.025, -0.048, 22.488], [5.136, 0.339, 18.455], [8.715, 3.69, 17.132], [1.775, 5.619, 18.356], [-0.011, 9.423, 18.774], [0.127, 4.19, 18.844], [-0.232, 2.014, 15.215], [6.98, 5.203, 22.506], [8.732, 6.5, 22.128], [3.48, 2.392, 22.548], [3.483, 3.836, 21.022], [1.73, -0.003, 20.536], [1.784, 7.043, 16.912], [3.483, 5.202, 22.498], [6.946, 4.088, 18.899], [5.304, 6.293, 14.521], [7.505, -0.005, 14.591], [5.847, 2.868, 13.134], [2.229, 4.529, 14.342], [7.893, 5.955, 15.33], [10.133, 7.228, 15.082], [10.005, 9.928, 15.614], [-0.268, 1.44, 18.19], [1.857, 1.766, 16.905], [10.162, 6.586, 18.044], [3.609, 0.242, 15.009], [-0.112, 4.675, 15.308]]}, "run_times": ["melt and quench of 2 cells with the learned potential PET-MAD, 64 runs (156 atoms): 2,606 to 5,207 s each on 4 vCPUs (AMD EPYC, Intel Xeon).", "r²SCAN relaxation, 128 runs (156 atoms): 310 to 4,120 s each on 16 vCPUs (AMD EPYC, Intel Xeon).", "HSE06 single point, 4 runs (156 atoms): 414 to 1,351 s each on 16 vCPUs (AMD EPYC)."]}